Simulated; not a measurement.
{"formula": "UTe2I2", "space_group": "C2/m", "property": "one free layer's structure and bands, and the energy to peel it off the crystal", "method": {"name": "r²SCAN+rVV10, with HSE06 for the gap that is marked so", "program": "dft", "known_error": "Layers with moments or a Hubbard U are all but untested against measurement, and in our tests of r²SCAN+rVV10 on others its exfoliation energies lay within the wide scatter of measurements for three crystals and 35% under the one measurement for a fourth, the gaps of 11 monolayers were on average a fifth narrower than tunnelling spectra give on a substrate (which itself narrows them), and the ionisation energies of three dichalcogenides were within 0.15 eV of the usual values on a substrate, so that with the narrow gaps their affinities came out 0.4 to 0.6 eV too large, while wide-gap BN's ionisation energy was 1.5 eV too small. Those tests were all without HSE06."}, "notes": ["The gap is called direct or indirect in the zone of the layer's magnetic cell.", "X lies along the layer's a, and Y along its b.", "Here k is in the reciprocal vectors of the layer's cell.", "The f electrons may fill other orbitals in each run in HSE06 or with spin–orbit coupling, which isn't checked, so those gaps are less sure.", "The layer's other figures leave out spin–orbit coupling.", "The free layer keeps the order of spins that it has within the crystal, and no other was tried.", "The shortest contact between the crystal's layers is Te–Te.", "The layer was relaxed with about 14 Å of vacuum between its images, keeping its symmetry, and wasn't tested for distortions or unstable vibrations. Its cell is converged to about 0.3% by its stress, with any steps made between relaxations in fixed cells.", "The space group and the ground state are the bulk crystal's, as are the sizes of the errors in the later notes, though their warnings about the method hold for the layer too.", "The remaining notes are on the crystal's structure and ground state.", "A partly filled 5f shell has several states in r²SCAN, and a calculation can end in one that is up to 0.1 eV per atom above the lowest, with another gap and another ranking of the magnetic orders.", "The ground state's moments on uranium are the spins alone, without the orbital moments that spin–orbit coupling brings. The real moments on uranium, and their order, may be quite different, or they may vanish.", "r²SCAN puts the filled 5f levels of uranium too high and the empty ones too low, so the real gap may be much wider than r²SCAN's, as it was by 1.5 to 2 eV in our tests of three dioxides.", "r²SCAN+rVV10 can choose the wrong magnetic order, or give one to a crystal that really has none."], "caution": "Some of these results are doubtful; see the notes after them.", "values": {"exfoliation_energy_meV_per_Å2": 14.6, "exfoliation_energy_meV_per_atom": 79, "layer_band_gap_eV": 0.87, "layer_gap_is_direct": null, "layer_least_direct_gap_eV": 0.89, "layer_least_direct_gap_at": "Y", "layer_band_gap_hse06_eV": 1.74, "layer_band_gap_with_spin_orbit_eV": 0.76, "layer_ionisation_energy_eV": 5.63, "layer_electron_affinity_eV": 4.75, "layer_magnetic_order": "antiferromagnetic", "layer_thickness_between_outermost_nuclei_Å": 4.83, "layer_strain_when_freed_percent": {"least": -0.6, "greatest": 0.9}, "layer_spacing_in_the_crystal_Å": 7.17, "shortest_contact_between_layers_Å": 3.72}, "structure": {"free_layer": {"layer_group_in_its_standard_setting": "c2/m11", "cell": {"a": 7.675, "b": 14.106, "gamma": 90.0}, "columns": ["element", "x", "y", "height_Å", "moment_within_its_sphere_μB"], "atoms": [["U", 0.0, 0.3554, 0.0, 2.2], ["U", 0.0, 0.6446, 0.0, -2.2], ["U", 0.5, 0.1447, 0.0, 2.2], ["U", 0.5, 0.8554, 0.0, -2.2], ["Te", 0.0072, 0.5, -2.415, 0.0], ["Te", 0.5072, 0.0, -2.415, 0.0], ["Te", 0.2927, 0.5, -0.839, 0.0], ["Te", 0.7927, 0.0, -0.839, 0.0], ["Te", 0.2073, 0.0, 0.839, 0.0], ["Te", 0.7073, 0.5, 0.839, 0.0], ["Te", 0.4928, 0.0, 2.415, 0.0], ["Te", 0.9928, 0.5, 2.415, 0.0], ["I", 0.1809, 0.2077, -1.843, -0.03], ["I", 0.1809, 0.7923, -1.843, 0.03], ["I", 0.6809, 0.2923, -1.843, -0.03], ["I", 0.6809, 0.7077, -1.843, 0.03], ["I", 0.3191, 0.2923, 1.843, -0.03], ["I", 0.3191, 0.7077, 1.843, 0.03], ["I", 0.8191, 0.2077, 1.843, -0.03], ["I", 0.8191, 0.7923, 1.843, 0.03]], "relaxed_in": "r²SCAN+rVV10"}, "bulk_crystal": {"cell": {"a": 7.605, "b": 14.192, "c": 7.727, "beta": 111.9}, "sites": [["U", "4g", 0, 0.1434, 0], ["Te", "4i", 0.1303, 0, 0.3387], ["Te", "4i", 0.3415, 0, 0.1236], ["I", "8j", 0.2282, 0.2071, 0.748]], "relaxed_in": "r²SCAN+rVV10", "starting_structure": "a calculated one, made by putting other elements into a structure from the Materials Project or the Crystallography Open Database and relaxing it with the learned potential PET-OMat"}}, "ground_state": {"method": "r²SCAN+rVV10", "program": "dft", "energy_above_hull_meV_per_atom": 7, "magnetic_order": "antiferromagnetic"}, "notes_on_the_results": {"notes": ["The layer's gap comes out indirect, with its valence top at a point near k = (0.34, 0.5) and its conduction bottom at Γ, but by under 0.1 eV, too little for the method to settle.", "In HSE06, by the DFT code, at the same positions and without spin–orbit coupling, the layer's gap is 1.74 eV. The crystal's gap in HSE06 is 1.56 eV.", "In the DFT code's r²SCAN+rVV10, the layer's gap is 0.76 eV with spin–orbit coupling and 0.87 eV without. The gaps alone don't show whether it has inverted the bands. The edges weren't searched for, so the gap with it may be narrower. The run with the coupling was started with the spins along the layer's normal.", "The cell given is the layer's magnetic one, with 2 times the area of its chemical cell.", "The layer keeps about the crystal's gap, which suggests that its f electrons fill the same orbitals. If they don't, the exfoliation energy may be far off.", "The remaining notes are on the crystal's structure and ground state.", "The ground state's band edges weren't searched for again with spin–orbit coupling, so its gap with that may be too wide."]}, "run_times": {"this_property": ["r²SCAN+rVV10 single point, 12 runs (20 atoms, spin-polarised): from 40 s to 2.5 min (both of those: 72 k-points) on 16 vCPUs (Intel Xeon), summing to 17 min.", "r²SCAN+rVV10 relaxation in a fixed cell, 4 runs (20 atoms, 12 k-points, spin-polarised, cell with vacuum): from 49 s to 96 s (both of those: 4 steps) on 16 vCPUs (Intel Xeon), summing to 4.9 min.", "r²SCAN+rVV10 single point with band energies, 5 runs (20 atoms, spin-polarised, cell with vacuum): from 78 s (6 k-points, bands at 15 k-points) to 3.5 min (12 k-points, bands at 47 k-points) on 16 vCPUs (Intel Xeon), summing to 14 min.", "HSE06 single point with band energies, 4 runs (20 atoms, bands at 3 k-points, spin-polarised): from 14 min (12 k-points) to 2.6 h (4 k-points, cell with vacuum) on 32 vCPUs (Intel Xeon), summing to 5.0 h.", "PBEsol+U single point, 4 runs (20 atoms, spin-polarised): from 58 s (2 k-points, cell with vacuum) to 13 min (4 k-points) on 4 vCPUs (Intel Xeon), summing to 19 min.", "PBEsol+U search for the lowest filling of the orbitals, 2 runs (20 atoms, spin-polarised, light settings): 2.2 min (2 k-points, cell with vacuum) and 6.0 min (4 k-points) on 4 vCPUs (Intel Xeon).", "r²SCAN+rVV10+SOC single point with band energies (20 atoms, 6 k-points, bands at 15 k-points, cell with vacuum): 5.5 min on 16 vCPUs (Intel Xeon).", "Together these used 173 vCPU-hours."]}}